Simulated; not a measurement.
{"formula": "Zr2Be2Zn", "space_group": "Cmmm", "property": "orbital make-up of the electronic states", "method": {"name": "r²SCAN, with Löwdin's projections of the states", "program": "our DFT code", "known_error": "In our tests on 61 crystals, our DFT code and VASP agreed within 0.05 eV on a centre and 1 point on a share nine times in ten, but another choice of orbitals often changes a share by 10 to 60% of itself, and typically moves a centre by 0.1 eV, or by 0.3 for an early metal's d and 0.7 for a metal's p."}, "notes": ["Our DFT code projects the states on free atoms' orbitals, made orthogonal by Löwdin's method, and our own script averages over energy, so counts and shares are approximate.", "A shell's centre is the mean energy of the middle 80% of its filled states, over all its element's atoms, and its marks are the means around their 10% and 90% points. Its count includes its share of the bonds, so a formally empty shell has one too.", "In our tests against measurement (in arXiv:1505.05245 and arXiv:2007.11150), r²SCAN put the d states of Zn and Cd 1.6 to 3.2 eV too high.", "Energies are from the Fermi level, and states are counted down to −17 eV. A shell may have gaps between its marks, so its centre is a mean and needn't be a level. Weight in a distant band can pull a mark far out, and the centre too.", "Densities of states are of both spins, and are converged to about 5%, except beside narrow peaks and in dips. Those at the Fermi level are averaged over about 0.1 eV, so beside a steep edge they take in its tail.", "The rest of the states lies in shells that aren't named, such as most elements' outer s, or in no orbital, as between the atoms. Most metals' empty p shells aren't projected on, so their neighbours' counts and shares take in part of that weight."], "values": {"filled_shells": {"Zr 4d": {"electrons_per_atom": 3.1, "centre_eV": -1.47, "lower_mark_eV": -4.3, "upper_mark_eV": -0.3}, "Zn 3d": {"electrons_per_atom": 9.9, "centre_eV": -6.92, "lower_mark_eV": -7.0, "upper_mark_eV": -6.8}}, "states_at_the_fermi_level_per_eV_per_atom": 0.49, "mean_states_per_eV_per_atom_in_ranges_from_the_fermi_level": {"−1.5 to 0 eV": 0.83, "−0.3 to 0 eV": 0.66, "0 to 0.3 eV": 0.44, "0 to 1.5 eV": 0.43}, "shares_at_the_fermi_level_percent": {"Zr 4d": 68, "Zn 3d": 1, "the rest": 31}, "states_at_the_fermi_level_per_eV_per_atom_of_its_element": {"Zr 4d": 0.84, "Zn 3d": 0.02}}, "structure": {"cell": {"a": 3.774, "b": 12.43, "c": 3.297}, "sites": [["Zr", "4i", 0, 0.1298, 0], ["Be", "4j", 0, 0.296, 0.5], ["Zn", "2c", 0.5, 0, 0.5]], "relaxed_in": "r²SCAN", "starting_structure": "a calculated one from the Alexandria database"}, "ground_state": {"method": "r²SCAN", "program": "our DFT code", "energy_above_hull_meV_per_atom": 0, "magnetic_order": "none"}, "notes_on_the_results": {"notes": ["Within 1.5 eV of the Fermi level the density of states, per eV and atom and averaged over about 0.1 eV, is highest (1.50) at −0.50 eV. It stays above half of that from −0.83 to −0.23 eV. Within 1.5 eV of the Fermi level it is lowest (0.26) at +0.75 eV."]}, "run_times": {"this_property": ["Our DFT code, r²SCAN single point with density of states (5 atoms, 1,100 k-points, 6,480-point k-mesh for the density of states): 18 s on 16 vCPUs (Intel Xeon)."]}}